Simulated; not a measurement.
{"formula": "Y2RuRhZn", "space_group": "Imm2", "property": "orbital make-up of the electronic states", "method": {"name": "r²SCAN, with Löwdin's projections of the states", "program": "our DFT code", "known_error": "In our tests on 61 crystals, our DFT code and VASP agreed within 0.05 eV on a centre and 1 point on a share nine times in ten, but another choice of orbitals often changes a share by 10 to 60% of itself, and typically moves a centre by 0.1 eV, or by 0.3 for an early metal's d and 0.7 for a metal's p."}, "notes": ["Our DFT code projects the states on free atoms' orbitals, made orthogonal by Löwdin's method, and our own script averages over energy, so counts and shares are approximate.", "A shell's centre is the mean energy of the middle 80% of its filled states, over all its element's atoms, and its marks are the means around their 10% and 90% points. Its count includes its share of the bonds, so a formally empty shell has one too.", "In our tests against measurement (in arXiv:1505.05245 and arXiv:2007.11150), r²SCAN put the d states of Zn and Cd 1.6 to 3.2 eV too high.", "Energies are from the Fermi level, and states are counted down to −12 eV, or −17 for Y 4d and Zn 3d. A shell may have gaps between its marks, so its centre is a mean and needn't be a level. Weight in a distant band can pull a mark far out, and the centre too.", "Densities of states are of both spins, and are converged to about 5%, except beside narrow peaks and in dips. Those at the Fermi level are averaged over about 0.1 eV, so beside a steep edge they take in its tail.", "The rest of the states lies in shells that aren't named, such as most elements' outer s, or in no orbital, as between the atoms. Most metals' empty p shells aren't projected on, so their neighbours' counts and shares take in part of that weight.", "The d shell of Y is wide enough to take in part of the neighbours' states, so its weight in the filled states and at the Fermi level can be too high."], "structure": {"cell": {"a": 4.127, "b": 8.205, "c": 5.827}, "sites": [["Y", "4d", 0, 0.2927, 0], ["Ru", "2a", 0, 0, 0.275], ["Rh", "2a", 0, 0, 0.7301], ["Zn", "2b", 0, 0.5, 0.5085]], "relaxed_in": "r²SCAN", "starting_structure": "a calculated one from the Open Quantum Materials Database"}, "values": {"filled_shells": {"Y 4d": {"electrons_per_atom": 2.0, "centre_eV": -2.25, "lower_mark_eV": -4.3, "upper_mark_eV": -0.6}, "Ru 4d": {"electrons_per_atom": 7.7, "centre_eV": -1.77, "lower_mark_eV": -3.3, "upper_mark_eV": -0.6}, "Rh 4d": {"electrons_per_atom": 8.5, "centre_eV": -2.37, "lower_mark_eV": -3.4, "upper_mark_eV": -1.0}, "Zn 3d": {"electrons_per_atom": 9.9, "centre_eV": -7.1, "lower_mark_eV": -7.2, "upper_mark_eV": -7.0}}, "states_at_the_fermi_level_per_eV_per_atom": 0.51, "mean_states_per_eV_per_atom_in_ranges_from_the_fermi_level": {"−1.5 to 0 eV": 0.9, "−0.3 to 0 eV": 0.55, "0 to 0.3 eV": 0.55, "0 to 1.5 eV": 0.68}, "shares_at_the_fermi_level_percent": {"Y 4d": 35, "Ru 4d": 25, "Rh 4d": 13, "Zn 3d": 1, "the rest": 27}, "states_at_the_fermi_level_per_eV_per_atom_of_its_element": {"Y 4d": 0.44, "Ru 4d": 0.63, "Rh 4d": 0.33, "Zn 3d": 0.017}}, "ground_state": {"method": "r²SCAN", "program": "our DFT code", "energy_above_hull_meV_per_atom": 12, "magnetic_order": "none"}, "notes_on_the_results": {"notes": ["Within 1.5 eV of the Fermi level the density of states, per eV and atom and averaged over about 0.1 eV, is highest (1.59) at the lower end of that range. Within 1.5 eV of the Fermi level it is lowest (0.49) at −0.05 eV."]}, "run_times": {"this_property": ["Our DFT code, r²SCAN single point with density of states (5 atoms, 11×11×11 k-mesh, 20×20×20 k-mesh for the density of states): 58 s on 16 vCPUs (AMD EPYC)."]}}